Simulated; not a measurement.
{"formula": "Pd3S", "space_group": "Cmcm", "property": "phonon-limited electrical resistivity", "method": {"name": "Harmonic phonons and their coupling to the electrons by linear response in r²SCAN, without spin–orbit coupling, and then the Boltzmann equation, whose result our own script scales to the converged plasma energy", "program": "dft", "known_error": "In our tests it gave 0.35 to 1.6 times the measured resistivities of 37 compounds, and typically 0.85 times."}, "notes": ["The mesh of phonons stands for a supercell 12 Å wide. The electrons' smearing of 0.4 eV, with which the phonons were calculated, can hide a weak charge-density wave. For the sums over the Fermi surface, the phonons and their coupling were interpolated onto a much denser mesh.", "The resistivity that is given without an axis is the inverse of the conductivity's mean over directions, the mean free path is a mean too, and the plasma energy a root mean square.", "In our tests on 20 superconductors, λ in r²SCAN was typically 1.5 times the value inferred from experiment."], "caution": "Some of these results are doubtful; see the notes after them.", "structure": {"cell": {"a": 7.357, "b": 5.353, "c": 6.41}, "sites": [["Pd", "4a", 0, 0, 0], ["Pd", "8g", 0.1942, 0.3451, 0.25], ["S", "4c", 0, 0.6918, 0.25]], "relaxed_in": "r²SCAN", "starting_structure": "a calculated one from the Materials Project"}, "values": {"resistivity_300K_microohm_cm": 30, "resistivity_by_axis_300K_microohm_cm": {"a": 18, "b": 49, "c": 40}, "resistivity_rise_300K_percent_per_K": 0.36, "resistivity_77K_microohm_cm": 5.4, "resistivity_of_8nm_wire_along_best_of_three_axes_300K_microohm_cm": 36, "current_weighted_mean_free_path_300K_nm": 11, "drude_lifetime_300K_fs": 21, "electronic_thermal_conductivity_by_wiedemann_franz_300K_W_per_m_K": 24, "plasma_energy_eV": 2.8, "plasma_energy_by_axis_eV": {"a": 3.6, "b": 2.1, "c": 2.4}, "root_mean_square_fermi_speed_1e6_m_per_s": 0.46, "states_of_both_spins_at_fermi_level_per_eV_per_atom": 0.22, "electron_phonon_coupling_lambda": 0.2, "transport_electron_phonon_coupling": 0.2, "phonon_energy_below_which_half_of_the_transport_coupling_lies_meV": 13, "phonon_energy_below_which_half_of_the_resistivity_at_77K_lies_meV": 9.1}, "ground_state": {"method": "r²SCAN", "program": "dft", "energy_above_hull_meV_per_atom": 0, "magnetic_order": "none"}, "notes_on_the_results": {"notes": ["The density of states is averaged over much less than 0.1 eV, and a mean over that range differs from it.", "In μΩ cm, the resistivity is 1207 times the transport coupling, λ_tr, over the square of the plasma energy in eV, times 0.96 for how fully 300 K excites the phonons, and times 1.01 for the rest: the current favours the states that scatter least, and the bands change within kT of the Fermi level. The rise with temperature and the value at 77 K are by Ziman's formula, which at 77 K lay 10 to 80% above the full Boltzmann equation in our tests.", "The wire is a square one along a, the best of three directions at right angles, whose walls scatter every electron diffusely. Wires in other directions may differ: in our two tests on cubic metals, they gave up to 7% more in NiAl, and about twice as much in ReO₃.", "The mean free path isn't scaled to the converged plasma energy, and its convergence with the mesh for the Fermi surface wasn't checked. With an eighth of the points on the mesh for the Fermi surface, the resistivity comes out 3% higher, and changes by up to 6% along single directions, and the wire's differs by 6%. That is usually mostly the coarser mesh's own error, and no error bar. The full mesh's density of states is within 3% of the converged one. The phonons' own mesh wasn't refined. At q = (0, 0, 0.5), q = (0.5, 0.5, 0.5) and q = (1, 0, 0.5) in the reciprocal axes of the cell that is given, where a distortion would double the primitive cell, the phonons are merely interpolated, so an instability there could be missed."]}, "run_times": {"this_property": ["r²SCAN single point, 2 runs (8 atoms): 6 s (96 k-points) and 15 s (648 k-points) on 4 vCPUs (AMD EPYC).", "r²SCAN relaxation (8 atoms, 320 k-points, 2 steps): 7 s on 16 vCPUs (AMD EPYC).", "r²SCAN DFPT electron–phonon coupling with its ground state, Boltzmann resistivity and Eliashberg equations (8 atoms, 432 k-points, 16-point q-mesh, 8,192-point fine k- and q-mesh): 2.2 h on 60 vCPUs (Intel Xeon).", "Together these used 132 vCPU-hours."]}}